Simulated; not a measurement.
{"formula": "Sr2BiGaS5", "space_group": "Cmc2_1", "property": "Bader charges", "method": {"name": "r²SCAN+rVV10, with Bader's analysis of the density", "program": "our DFT code", "known_error": "In our tests on over 100 crystals, our DFT code's and VASP's mean charges of an element differed by 0.01 e in the median, and by about 0.3 e at most, in perchlorates, where our DFT code's match a calculation with all the electrons."}, "notes": ["Sites are numbered by element in the order of the structure's list, and are given only where an element's atoms differ by 0.05 e or more.", "A Bader charge is not an oxidation state: in a salt it's usually smaller, and in an alloy it also counts how the atoms share the space.", "Our own script averages the atoms' charges, and gives any maximum of the density on a bond between two like atoms of a non-metal or metalloid to those atoms.", "The values leave out spin–orbit coupling."], "caution": "The crystal's structure or ground state is in some doubt; see the notes after the results.", "values": {"mean_charges_e": {"Sr": 1.55, "Bi": 1.35, "Ga": 1.26, "S": -1.14}, "charges_of_unlike_sites_e": {"S1": -1.02, "S2": -1.14, "S3": -1.1, "S4": -1.23, "S5": -1.22}, "mean_basin_volumes_Å3": {"Sr": 18.6, "Bi": 21.8, "Ga": 12.5, "S": 29.3}}, "structure": {"cell": {"a": 3.958, "b": 17.678, "c": 12.447}, "sites": [["Sr", "4a", 0, 0.1125, 0], ["Sr", "4a", 0, 0.1258, 0.3531], ["Bi", "4a", 0, 0.2044, 0.6498], ["Ga", "4a", 0, 0.4492, 0.2617], ["S", "4a", 0, 0.0275, 0.6642], ["S", "4a", 0, 0.2875, 0.9975], ["S", "4a", 0, 0.3242, 0.3153], ["S", "4a", 0, 0.3506, 0.6747], ["S", "4a", 0, 0.4922, 0.9203]], "relaxed_in": "r²SCAN+rVV10", "starting_structure": "a calculated one from the Alexandria database"}, "ground_state": {"method": "r²SCAN+rVV10", "program": "our DFT code", "energy_above_hull_meV_per_atom": 4, "magnetic_order": "none"}, "notes_on_the_results": {"notes": ["The remaining notes are on the crystal's structure and ground state.", "Spin–orbit coupling narrows the gap in r²SCAN+rVV10 little, if at all. In our tests on such compounds of Pb, Bi or Po, that gap was typically 20 to 30% narrower than HSE06's, which may itself be too wide."]}, "run_times": {"this_property": ["Our DFT code, r²SCAN+rVV10 single point with Bader charges (18 atoms, 120 k-points): 21 s on 16 vCPUs (AMD EPYC)."]}}